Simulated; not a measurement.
{"formula": "CoNi2Rh", "space_group": "Pmm2", "property": "relaxed structure and formation energy", "method": {"name": "r²SCAN", "program": "dft", "known_error": "On magnetic metals in our tests, it missed measured formation enthalpies by 0.08 eV per atom and volumes by 2% on average. Its competing phases and elements may have used any of our builds. Put on one zero, their energies agreed within 0.13 meV per atom in nine of ten, but about one magnetic run in fifty ended in another state."}, "notes": ["A learned potential took the relaxation's first steps, and DFT finished it. No distortion of lower symmetry was looked for, except any that an order of spins or orbitals brings, so the crystal may be unstable against one.", "The hull is built from a list of measured and predicted phases of these elements, in the same method. Most of those were relaxed by a learned potential and then loosely by DFT, which in a few left the potential's cell as it was.", "In our tests the cohesive energies of 22 transition metals missed by 0.4 eV per atom on average, and a compound carries its elements' errors in proportion.", "The states at the Fermi level are averaged over about 0.1 eV.", "A label such as Ni1 counts that element's sites, in the structure's order.", "The formation energy is relative to ferromagnetic fcc Co (lower in r²SCAN than its usual form), ferromagnetic fcc Ni and fcc Rh.", "Our list of phases has no other structure of this formula, so none was compared.", "r²SCAN puts the magnetic metals Cr, Fe and Co too low in energy beside many of their compounds, so one that has been made can seem unstable, most of all where that element is among its competing phases. In our tests, the formation energies of CoSb, Co₂P, Zr₂Co, HfCo₂, FeGe, FeSi and Cr₃Si lay about 0.1 to 0.2 eV per atom above measured ones, but those of Pt's alloys with Cr or Fe (CrPt₃, FePt, FePt₃ and Fe₃Pt) lay about as far below.", "The calculation leaves out spin–orbit coupling, which is strong on Rh, and can change or remove the moments, and with them the order and any gap.", "r²SCAN can give a metal moments that are too large, or that the real one lacks, and can choose the wrong order."], "structure": {"cell": {"a": 2.569, "b": 3.522, "c": 5.12}, "sites": [["Co", "1a", 0, 0, 0], ["Ni", "1a", 0, 0, 0.4724], ["Ni", "1d", 0.5, 0.5, 0.2369], ["Rh", "1d", 0.5, 0.5, 0.7367]], "relaxed_in": "r²SCAN", "before_relaxation": {"source": "a calculated one from the Alexandria database", "space_group": "Pmm2", "cell": {"a": 2.593, "b": 3.576, "c": 5.152}, "sites": [["Co", "1a", 0, 0, 0], ["Ni", "1a", 0, 0, 0.4756], ["Ni", "1d", 0.5, 0.5, 0.2384], ["Rh", "1d", 0.5, 0.5, 0.7398]]}}, "values": {"formation_energy_eV_per_atom": 0.022, "energy_above_hull_meV_per_atom": 37, "cohesive_energy_eV_per_atom": 4.85, "band_gap_eV": 0.0, "states_at_fermi_level_per_eV_per_atom": 1.0, "unenhanced_sommerfeld_coefficient_mJ_per_K2_per_mol_of_atoms": 2.37, "density_g_per_cm3": 10.01, "volume_Å3_per_atom": 11.58, "magnetic_order": "ferromagnetic", "kind_of_order_is_decided_in_this_method": true, "net_moment_μB_per_formula_unit": 4.37, "dimensions_of_bonding": 3, "is_polar": true, "nearest_neighbours_Å": {"Co–Ni": 2.42, "Ni–Ni": 2.49, "Ni–Rh": 2.56}, "neighbours": {"Co": "6 Ni (1 at 2.42, 4 at 2.49 and 1 at 2.70 Å), 4 Rh at 2.56 Å and 2 Co at 2.57 Å [cuboctahedron]", "Ni1": "2 Co at 2.42 and 2.70 Å, 6 Ni (4 at 2.49 and 2 at 2.57 Å) and 4 Rh at 2.57 Å [cuboctahedron]", "Ni2": "6 Ni (4 at 2.49 and 2 at 2.57 Å), 4 Co at 2.49 Å and 2 Rh at 2.56 Å [cuboctahedron]", "Rh": "6 Ni (2 at 2.56 and 4 at 2.57 Å), 4 Co at 2.56 Å and 2 Rh at 2.57 Å [cuboctahedron]"}, "lowest_mixture_of_other_formulas": [{"formula": "Co7Rh6", "space_group": "R-3m", "share_of_atoms": 0.406, "formation_energy_eV_per_atom": -0.029, "structure_is_from": "our own calculations"}, {"formula": "Ni4Rh", "space_group": "I4/m", "share_of_atoms": 0.312, "formation_energy_eV_per_atom": -0.002, "structure_is_from": "Alexandria"}, {"formula": "CoNi8", "space_group": "I4/mmm", "share_of_atoms": 0.281, "formation_energy_eV_per_atom": -0.007, "structure_is_from": "Alexandria"}], "energy_above_that_mixture_meV_per_atom": 37}, "run_times": {"relaxation_and_ground_state": ["The learned potential PET-OMat, first guess at the structure, which DFT may not use (4 atoms): 12 s on 4 vCPUs (AMD EPYC).", "r²SCAN single point, 21 runs: from 8 s (4 atoms, 880 k-points, light settings) to 40 s (8 atoms, 486 k-points, spin-polarised, light settings) on 4 vCPUs (Intel Xeon), summing to 8.2 min.", "r²SCAN single point, 18 runs (8 atoms, spin-polarised): from 10 s to 32 s (both of those: 480 k-points, light settings) on 16 vCPUs (Intel Xeon), summing to 5.9 min.", "r²SCAN relaxation, 5 runs (spin-polarised): from 15 s (8 atoms, 432 k-points, 6 steps) to 55 s (4 atoms, 4,212 k-points, 6 steps) on 16 vCPUs (Intel Xeon), summing to 2.8 min.", "r²SCAN single point with band energies (4 atoms, 4,212 k-points, bands at 695 k-points, spin-polarised): 44 s on 16 vCPUs (Intel Xeon).", "Together these used 3.1 vCPU-hours."]}}